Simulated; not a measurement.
{"formula": "Cu3Sn", "space_group": "P6_3/mmc", "property": "dilute substitutional solute", "of": {"solute": "Ag"}, "method": {"name": "r²SCAN supercell, relaxed in a fixed cell and corrected for its strain", "program": "dft", "known_error": "In pure non-magnetic metals, plain r²SCAN missed 22 measured heats of solution by 0.13 eV on average and up to 0.5, 32 changes of volume by 0.6 Å³ and up to 3.8, with transition metals' the worst, and 18 bindings with a vacancy by 0.07 eV and up to 0.2, and all three heats at saturation were 0.3 to 0.7 eV too high; no compound was checked."}, "notes": ["One atom of Ag took the place of one of Sn or Cu in a supercell of 48 atoms that repeats every 9.5 Å, and the atoms were relaxed in the fixed cell. Each of two unlike sites was calculated.", "The values leave out spin–orbit coupling.", "The remaining notes are on the crystal's structure and ground state.", "r²SCAN puts grey tin, the reference for Sn, about 0.1 eV per atom too far below white tin, the metal (against the real difference in Mehl et al., arXiv:2010.07168). So a metal's formation energy can be about 0.1 eV too high for each Sn atom, as our fit to measured intermetallics also finds, with a wide scatter. That changes its energy above the hull only where elemental Sn is a competing phase."], "structure": {"cell": {"a": 5.512, "c": 4.27}, "sites": [["Cu", "6h", 0.8446, 0.6892, 0.25], ["Sn", "2c", "1/3", "2/3", 0.25]], "relaxed_in": "r²SCAN", "starting_structure": "a calculated one from the Materials Project"}, "values": {"replaces": "Sn", "heat_of_solution_from_its_element_eV": 0.24, "chemical_potential_of_the_replaced_atom_for_that_heat_from_its_element_eV": 0.0, "heat_of_solution_at_saturation_eV": 0.24, "change_of_volume_Å3_per_solute_atom": -4.4}, "ground_state": {"method": "r²SCAN", "program": "dft", "energy_above_hull_meV_per_atom": 26, "magnetic_order": "none"}, "notes_on_the_results": {"notes": ["Its heat of solution on Sn is 0.24 eV, counted from fcc Ag (space group Fm-3m). By these energies the host lies above a mixture of other phases, and so can't grow in equilibrium. The conditions that those would set stand in for its growth, with a chemical potential, counted from the element at 0 K, of 0.00 eV for Sn. The heat would be 0.40 eV on Cu. None of the compounds of Ag that were calculated would form first in that growth, so the heat at saturation is the same. The higher the heat at saturation, the less dissolves. The host lies 26 meV per atom above its competing phases of other formulas, and is taken as level with them for the chemical potentials, which is a convention: setting them by the host and some of those phases could move a heat by many times that much.", "With the Ag on Sn, relaxing moves the nearest atoms: 12 Cu by 0.02 Å inwards on average. The Ag stays on the site, and as nearest neighbours has 12 Cu at 2.72 Å. By the cell's stress and the host's bulk modulus, each atom of Ag would shrink the crystal by 4.4 Å³, or 32% of a mean atom's volume. The Ag has next to no moment.", "On Cu the Ag would change the volume by +6.5 Å³, and has 8 Cu at 2.66 to 2.93 Å and 4 Sn at 2.80 to 2.83 Å.", "No site between the atoms was calculated. Each cell was relaxed again after the Ag had been pushed 0.3 Å off its place, so that no symmetry could hold it. That gained no more than 0.02 eV. A lower form may still have been missed. Zero-point motion and the entropy of vibrations are left out."]}, "run_times": {"this_property": ["Choice of a supercell: 2 s on 16 vCPUs (Intel Xeon).", "r²SCAN single point, 3 runs (8 atoms, 1,296 k-points): 19 to 21 s each on 4 vCPUs (AMD EPYC), summing to 59 s.", "r²SCAN single point, 4 runs (48 atoms): from 46 s (3×3×3 k-mesh, spin-polarised) to 4.0 min (6×6×6 k-mesh) on 16 vCPUs (AMD EPYC), summing to 8.0 min.", "r²SCAN relaxation in a fixed cell, 6 runs (48 atoms, 3×3×3 k-mesh): from 34 s to 1.9 min (both of those: 4 steps) on 16 vCPUs, summing to 6.7 min.", "Together these used 4.0 vCPU-hours.", "Its runs, timed or not, include those on the perfect crystal, but not any shared ones behind its elements' energies and its competing phases."]}}